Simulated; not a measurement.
{"formula": "Fe2SeS3", "space_group": "Pm", "property": "lattice thermal conductivity", "of": {"temperature_K": 600}, "method": {"name": "the phonons' Boltzmann equation with three-phonon, four-phonon and isotope scattering, and wave-like tunnelling between branches, on forces from r²SCAN", "program": "The DFT code, phono3py 4.13 and FourPhonon 1.3, with our own scripts for the force constants", "known_error": "In our test of r²SCAN near 300 K on 44 crystals that are bonded in three dimensions, it lay typically 13% above single crystals' measured values and 50% above polycrystals', and one in ten was off by a factor of 2."}, "notes": ["Se and S are ordered here on sites with like surroundings, over which a real sample may mix them at random. The conductivity is the ordered model's. Scattering by disorder is left out, so the disordered alloy's may be several times lower, above all where it mixes unlike masses.", "The conductivity is a mean over directions, for the perfect lattice as it is at 0 K, whether or not that survives to this temperature.", "The force constants were fitted to the forces in 244 randomly displaced supercells, with Born charges found by perturbation theory with r²SCAN.", "The strongest bonds set the cubic forces' share, which says little of a loosely held atom.", "The carriers' medians are weighted by the heat that each mode carries, and that of the free path needn't be the product of the other two. These medians follow whichever modes still carry the heat, so more scattering can raise them.", "Branches are counted from the lowest at each wavevector.", "The phonons' mesh has 2,431 wavevectors, and a listed mode's share of the heat is that of all its equivalent wavevectors together. The modes nearest Γ also stand for the longer waves that the mesh misses, so their shares, and those of the lowest frequencies, depend on the mesh.", "Tunnelling between branches is in the conductivity, and is left out of the shares of the heat and of the medians.", "The grains' walls are taken to scatter every phonon. The values by axis within one grain include tunnelling.", "An element's sites are numbered in the order in which the structure lists them.", "Wavevectors q are in the reciprocal axes of the conventional cell."], "structure": {"cell": {"a": 4.528, "b": 3.431, "c": 5.496, "beta": 90.92}, "sites": [["Fe", "1a", 0, 0, 0], ["Fe", "1b", 0.4854, 0.5, 0.5123], ["Se", "1a", 0.7895, 0, 0.382], ["S", "1a", 0.2037, 0, 0.6358], ["S", "1b", 0.2919, 0.5, 0.1292], ["S", "1b", 0.7, 0.5, 0.8816]], "relaxed_in": "r²SCAN", "starting_structure": "a calculated one from the Open Quantum Materials Database"}, "values": {"conductivity_W_per_m_K": 13, "conductivity_by_axis_W_per_m_K": {"a": 11, "b": 18, "c": 11}, "principal_conductivities_W_per_m_K": [10, 11, 18], "isotopically_pure_conductivity_W_per_m_K": 14, "conductivity_in_100_nm_grains_W_per_m_K": 10, "conductivity_by_axis_within_one_100_nm_grain_W_per_m_K": {"a": 8.2, "b": 14, "c": 7.9}, "frequency_below_which_heat_is_carried_in_100_nm_grains_cm-1": {"50%": 150, "90%": 266}, "percent_of_heat_by_the_lowest_three_branches_in_100_nm_grains": 71, "lattice_thermal_diffusivity_mm2_per_s": 4.7, "isochoric_heat_capacity_MJ_per_m3_K": 2.79, "heat_carriers": {"median_free_path_nm": 23, "median_speed_km_per_s": 3.8, "median_lifetime_ps": 5.9, "percent_of_heat_capacity_that_carries_half_the_heat": 3.2}, "frequency_below_which_heat_is_carried_cm-1": {"50%": 135, "90%": 251}, "percent_of_heat_by_frequency_cm-1": {"0 to 50": 11, "50 to 100": 22, "100 to 150": 26, "150 to 200": 21, "200 to 250": 10, "250 to 300": 5, "over 300": 5}, "percent_of_heat_by_branch": {"1": 27, "2": 25, "3": 25, "4": 7, "5": 4, "6": 3, "7 to 18": 9}, "modes_that_carry_the_most_heat": [{"branch": 3, "at": "q = (0, 1/17, 0)", "equivalent_wavevectors": 2, "frequency_cm-1": 41, "speed_km_per_s": 7.0, "lifetime_ps": 43, "percent_of_heat": 1.2}, {"branch": 3, "at": "q = (1/13, 0, 0)", "equivalent_wavevectors": 2, "frequency_cm-1": 41, "speed_km_per_s": 7.2, "lifetime_ps": 41, "percent_of_heat": 1.2}, {"branch": 3, "at": "q = (0, 1/17, 1/11)", "equivalent_wavevectors": 4, "frequency_cm-1": 56, "speed_km_per_s": 7.1, "lifetime_ps": 23, "percent_of_heat": 1.1}, {"branch": 1, "at": "q = (1/13, 1/17, 0)", "equivalent_wavevectors": 4, "frequency_cm-1": 33, "speed_km_per_s": 4.1, "lifetime_ps": 55, "percent_of_heat": 0.9}, {"branch": 1, "at": "q = (0, 0, 1/11)", "equivalent_wavevectors": 2, "frequency_cm-1": 23, "speed_km_per_s": 4.1, "lifetime_ps": 88, "percent_of_heat": 0.8}, {"branch": 3, "at": "q = (0, 0, 1/11)", "equivalent_wavevectors": 2, "frequency_cm-1": 45, "speed_km_per_s": 8.1, "lifetime_ps": 22, "percent_of_heat": 0.8}, {"branch": 1, "at": "q = (0, 1/17, 0)", "equivalent_wavevectors": 2, "frequency_cm-1": 24, "speed_km_per_s": 4.2, "lifetime_ps": 75, "percent_of_heat": 0.8}, {"branch": 3, "at": "q = (1/13, 1/17, 0)", "equivalent_wavevectors": 4, "frequency_cm-1": 61, "speed_km_per_s": 7.5, "lifetime_ps": 11, "percent_of_heat": 0.6}], "heat_capacity_weighted_anharmonic_linewidth_percent_of_frequency": 0.59, "cubic_forces_at_classical_thermal_displacements_percent_of_harmonic": 14, "four_phonon_percent_of_heat_carrying_phonons_scattering": 9, "tunnelling_percent_of_conductivity": 1}, "ground_state": {"method": "r²SCAN", "program": "dft", "energy_above_hull_meV_per_atom": 31, "magnetic_order": "none"}, "notes_on_the_results": {"notes": ["The direction of the lowest principal value lies 38° from the normal to a and b.", "The conductivity would be 15% higher without four-phonon scattering, and 2% lower in the relaxation-time approximation.", "Our own correction for the longest sound waves, which phono3py's mesh samples poorly, gives 6% of the conductivity.", "By the fitted force constants, the lowest optical mode at Γ is 185 cm⁻¹, moving the atoms mostly along b, with 57% of its kinetic energy on Fe (42% on Fe1 and 14% on Fe2), 30% on Se and 14% on S; and the lowest mode of the waves that double the cell, at q = (0, 0, 1/2), is 112 cm⁻¹, moving the atoms mostly along b, with 53% of its kinetic energy on Se, 34% on Fe (33% on Fe2) and 13% on S (10% on S1). A mode can be low because its atoms are heavy, so these shares needn't show which atom is held most loosely.", "A separate calculation of its harmonic spectrum, by frozen waves, found no imaginary mode at its own wavevectors.", "The remaining notes are on the crystal's structure and ground state.", "At its size, the gap in r²SCAN is typically 20 to 40% too narrow, by our tests, and can be under half the real one."]}, "run_times": {"this_property": ["Drawing of randomly displaced supercells: 2 s on 4 vCPUs (AMD EPYC).", "r²SCAN single point, 244 runs: from 8 s (18 atoms, 18 k-points) to 29 s (30 atoms, 18 k-points) on 4 vCPUs (AMD EPYC), summing to 70 min.", "r²SCAN single point, 4 runs (30 atoms): from 9 s (24 k-points) to 18 s (50 k-points) on 16 vCPUs (AMD EPYC), summing to 58 s.", "r²SCAN DFPT permittivity and Born charges with their ground state (6 atoms, 240 k-points, further k-points of its own for the field's response): 16 s on 16 vCPUs (AMD EPYC).", "phono3py and FourPhonon, phonon Boltzmann transport with three-phonon scattering and randomly sampled four-phonon processes, after a fit of force constants to given forces (6 atoms, 2,431 three-phonon q-points): 7.8 min on 16 vCPUs (AMD EPYC).", "Together these used 7.1 vCPU-hours."]}}